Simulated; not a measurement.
{"formula": "La6Rh3Pt", "space_group": "P2_1/m", "property": "electric field gradients and quadrupole couplings", "method": {"name": "r²SCAN", "program": "dft", "known_error": "These runs use's own PAW data, which differ from the ground state's."}, "notes": ["The gradients are for atoms at rest. Vzz is the tensor's principal value of largest size. A coupling is the size of eQVzz/h, for the isotope's tabulated quadrupole moment Q (Stone, IAEA, INDC(NDS)-0833, 2021). A site's number counts its element's sites in the structure's order.", "Spin–orbit coupling is left out, which can move the gradients at and beside Pt. In our tests it moved some heavy elements' by next to nothing, and Bi's in Bi₂Se₃ by over half.", "We haven't compared a gradient at Pt with measurement, so the known error doesn't cover it."], "caution": "Some of these results are doubtful; see the notes after them.", "structure": {"cell": {"a": 12.04, "b": 4.171, "c": 12.327, "beta": 110.71}, "sites": [["La", "2e", 0.0529, 0.25, 0.3939], ["La", "2e", 0.2336, 0.25, 0.7656], ["La", "2e", 0.3995, 0.25, 0.5669], ["La", "2e", 0.4427, 0.25, 0.1038], ["La", "2e", 0.7421, 0.25, 0.7317], ["La", "2e", 0.9022, 0.25, 0.0545], ["Rh", "2e", 0.419, 0.25, 0.3394], ["Rh", "2e", 0.6683, 0.25, 0.0573], ["Rh", "2e", 0.9963, 0.25, 0.793], ["Pt", "2e", 0.8108, 0.25, 0.4351]], "relaxed_in": "r²SCAN", "starting_structure": "a calculated one from the Alexandria database"}, "values": {"sites": {"La1": {"Vzz_1e21_V_per_m2": 7.18, "asymmetry": 0.15, "isotope": "139La", "quadrupole_coupling_size_MHz": 35.8, "highest_NQR_line_MHz": 7.65}, "La2": {"Vzz_1e21_V_per_m2": 9.85, "asymmetry": 0.05, "isotope": "139La", "quadrupole_coupling_size_MHz": 49.0, "highest_NQR_line_MHz": 10.5}, "La3": {"Vzz_1e21_V_per_m2": 8.45, "asymmetry": 0.36, "isotope": "139La", "quadrupole_coupling_size_MHz": 42.1, "highest_NQR_line_MHz": 8.9}, "La4": {"Vzz_1e21_V_per_m2": 4.17, "asymmetry": 0.49, "isotope": "139La", "quadrupole_coupling_size_MHz": 20.8, "highest_NQR_line_MHz": 4.34}, "La5": {"Vzz_1e21_V_per_m2": 4.18, "asymmetry": 0.13, "isotope": "139La", "quadrupole_coupling_size_MHz": 20.8, "highest_NQR_line_MHz": 4.46}, "La6": {"Vzz_1e21_V_per_m2": -1.95, "asymmetry": 0.24, "isotope": "139La", "quadrupole_coupling_size_MHz": 9.72, "highest_NQR_line_MHz": 2.07}, "Rh1": {"Vzz_1e21_V_per_m2": -3.94, "asymmetry": 0.86}, "Rh2": {"Vzz_1e21_V_per_m2": -4.48, "asymmetry": 0.58}, "Rh3": {"Vzz_1e21_V_per_m2": -9.3, "asymmetry": 0.23}, "Pt": {"Vzz_1e21_V_per_m2": -14.2, "asymmetry": 0.06, "Vzz_axis": "at 84° to its shortest bond (to La)"}}}, "ground_state": {"method": "r²SCAN", "program": "dft", "energy_above_hull_meV_per_atom": null, "magnetic_order": "none"}, "notes_on_the_results": {"notes": ["By Löwdin's projections in the DFT code, Pt's d orbitals hold 9.04 electrons, and dxy + dx²−y² − (dxz + dyz)/2 − dz² is 0.00, with z along the axis of Vzz. These counts move charge from anions to cations, so they compare only between sites with like neighbours, and to about 0.03 electron. A positive imbalance makes Vzz more positive, but uneven p orbitals, which aren't counted, often outweigh it.", "The gradient at Pt is what is left of large parts that cancel.", "At La1, La2, La3, La4, La5, La6, Rh1, Rh2 and Rh3, a coarser mesh of k-points may change the gradient by up to a quarter, or by 0.04 × 10²¹ V/m² where it is small.", "Where the asymmetry is near 1, Vzz's sign and axis say little.", "The remaining notes are on the crystal's structure and ground state.", "We don't give the energy above the hull, which is in doubt."]}, "run_times": {"this_property": ["r²SCAN single point with electric field gradients (20 atoms, 360 k-points): 1.9 min on 16 vCPUs (Intel Xeon).", "r²SCAN single point with electric field gradients on a coarser k-mesh as a check (20 atoms, 144 k-points): 72 s on 4 vCPUs (Intel Xeon).", "r²SCAN single point (20 atoms, 144 k-points): 54 s on 16 vCPUs (AMD EPYC).", "Together these used 49 vCPU-minutes."]}}